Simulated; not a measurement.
{"formula": "GdRh", "space_group": "Pm-3m", "property": "sound speeds, the Debye temperature, and rough estimates of the thermal conductivity", "method": {"name": "Christoffel's equation for sound, starting from the crystal as relaxed in BLYP", "program": "dft", "run_in": "BLYP", "by_quantity": ["Debye temperature, longitudinal speed of sound, transverse speed of sound: BLYP, from the elastic constants"], "in_general": "The elastic constants, from strained cells in the ground state's own method, give the speeds and the Debye temperature. Cahill's model gives the conductivity of a glass, and Slack's formula a rough one for the crystal, with no scattering calculated and the anharmonicity guessed from Poisson's ratio. In our test on 51 measured crystals, with r²SCAN's elastic constants, Slack's was typically off by a factor of 2.6, either way. The ground state's own program gives the stresses. Our own scripts fit the elastic constants to them, and apply the published formulas."}, "values": {"longitudinal_sound_speed_of_a_polycrystal_in_km/s": 3.56, "shear_sound_speed_of_a_polycrystal_in_km/s": 1.56, "Debye_mean_of_the_sound_speeds_in_km/s": 1.76, "highest_sound_speed_in_any_direction_in_km/s": 3.7, "lowest_sound_speed_in_any_direction_in_km/s": 1.42, "acoustic_impedance_of_a_polycrystal_in_MRayl": 35.3, "Debye_temperature_from_the_elastic_constants_in_K": 187, "least_lattice_thermal_conductivity_at_300_K_by_Cahill's_model_in_W/(m_K)": 0.46, "lattice_thermal_conductivity_at_300_K_by_Slack's_formula_in_W/(m_K)": null}, "structure": {"cell": {"a": 3.52}, "sites": [["Gd", "1a", 0, 0, 0], ["Rh", "1b", 0.5, 0.5, 0.5]], "relaxed_in": "BLYP", "starting_structure": "a measured one from the Crystallography Open Database"}, "notes_on_the_results": {"notes": ["Sound, from the elastic constants by the DFT code's BLYP: in a polycrystal 3.56 km/s lengthwise and 1.56 in shear, from a bulk modulus of 93.4 GPa, a shear modulus of 24.1 GPa and a density of 9.91 g/cm³. Its acoustic impedance is 35.3 MRayl.", "The three waves' speeds in km/s are 3.70, 1.42 and 1.42 along a. Over all directions they range from 1.42 to 3.70.", "Debye temperature: 187 K, from a mean speed of 1.76 km/s, which is over the single crystal's directions and weights the slowest waves most.", "Cahill's model gives 0.46 W/(m K) at 300 K for the conductivity that its lattice would have as a glass, which is roughly the least that it could have.", "In BLYP it is a metal, whose electrons carry and scatter heat, so Slack's estimate is left out."]}, "run_times": {"this_calculation": ["BLYP relaxation in a fixed cell for the elastic constants, 5 runs (4 atoms, 4,725 k-points, spin-polarised, 1 step): 16 to 37 s each on 16 vCPUs (AMD EPYC), summing to 2.0 min."]}}